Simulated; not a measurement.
{"title": "Selective deposition: binding and first reactions of aniline on Ru(0001), with a full layer of H in fcc hollows", "notation": "A star marks what is bound to the surface.", "series": [{"series": "Selective deposition: aniline on each surface", "what_changes": "the surface"}, {"series": "Selective deposition: each inhibitor on Ru(0001), with a full layer of H in fcc hollows", "what_changes": "the inhibitor"}], "method": {"slab": "The slab was cut from the bulk crystal, with 4 atomic layers. The lowest 2 are held at the bulk's places. For this record DFT relaxed all but the 32 held atoms of the slab's 80 (Ru₆₄H₁₆), in a periodic cell of 10.79 by 10.79 Å at 120° (1.01 nm²) that is 27.5 Å high.", "dft": "Plane-wave PAW DFT, with a cutoff of 510 eV (around which the plane waves fade out), a 3×3 mesh of k-points shifted from Γ by 0.5 and 0.5 of a step, Gaussian smearing of 0.2 eV and a dipole correction. Each gas is one molecule in a box, at the same cutoff. Structures were converged on r²SCAN+rVV10's own forces, to 0.03 eV/Å unless a doubt says otherwise, by our optimiser, in which a learned potential only chooses the next point. Each energy is then a single point with a search for lower electronic states, magnetic ones included. The values in optB88-vdW, rev-vdW-DF2 and RPBE are such single points on r²SCAN+rVV10's structures, and not those methods' own minima or saddles. RPBE has no dispersion term, so can put a state that dispersion binds, as it does a large adsorbed molecule, far too high.", "search_for_poses": "Poses of the whole molecule were proposed by the learned potential PET-MAD-S 1.6.0 and another learned potential, from 240 starts and by brief heating. DFT relaxed 6 of the lowest. The bound state is the lowest that stayed whole, of those and of the reactions' own starts, and a lower one may exist.", "search_for_reactions": "The sorts of reaction were chosen by rule, from the molecule's groups and the face's sites. Each was searched with the potential PET-MAD (PET-MAD-S 1.6, learned from r²SCAN without spin), with D3(BJ) added, from many docked starts at a few sites of each kind and from the lowest poses, by climbing from half-made bonds and by driving them. DFT followed the likeliest paths of the likeliest sorts, going by their tops and by how firmly their products are held. A product is its own path's, and a lower one may lie at another site. A saddle has a negative curvature in DFT, and was followed down on both sides. No barrier was searched for between the gas, the bound state and a path's own start. A lower path, or another reaction altogether, may exist.", "warnings": "The optimiser's points go through the program's interface for dynamics, which can warn of a trajectory's energy whenever the search jumps to an unrelated structure. A real change of electronic state at a given structure shows against its single point, and is then listed as a doubt.", "states": "All of these are r²SCAN+rVV10's, unless a key names another method. An atom's number is its place in the cell, and a bonded neighbour is any atom within about 1.3 times the sum of the covalent radii, which at a saddle can be a mere contact. Energies count from the surface before the step, with any arriving gas far away. An imaginary wavenumber is from DFT's curvature along a direction that the optimiser's model gave, so its size is a lower limit. Where a molecule has no bound empty level, its LUMO is a state of its box. A d band's centre is taken from 10 eV below the Fermi level to 5 eV above. The dipole is the whole cell's, and is positive where its positive end is on top. Lists of vibrations hold the other atoms still, and so can give a smaller imaginary one. Positions are those of the molecule and the atoms that hold it, with the vacuum along +z."}, "known_errors": ["This method's transition states missed our check against measurements: r²SCAN+rVV10 put 18 of 19, mostly of small molecules on silicon and metals, lower against the gas than experiments do, and was off by 0.38 eV on average (76% of their mean size, or 3.7 decades in a rate at 250 °C), and rev-vdW-DF2 by 0.30 eV (59%). A second check judged r²SCAN+rVV10's mean errors by pass marks that we fixed beforehand. Its measurements are mostly of small molecules, and its desorptions mostly of weakly bound ones, near 200 K. The 55 free-energy barriers to desorption from metals were 22% off, mostly too high, which passes, but is no better than guessing one value for all (rev-vdW-DF2 was 30% off, mostly too low, and misses). Without Au and Ag r²SCAN+rVV10's error is 32%, which would miss. The 31 on bare oxides and graphite were 18% off, which passes (rev-vdW-DF2 was 29% off, and misses). The 20 prefactors of desorption were 1.5 decades off, mostly too high, which only just passes, but is no better than guessing one value for all. The 16 free-energy barriers to a first reaction on metals were 26% off, mostly too low, which misses (rev-vdW-DF2 was 26% off, mostly too low, and misses). The 14 free-energy barriers to a layer's decomposition on metals were 51% off, mostly too high, which misses, and is no better than guessing one value for all (rev-vdW-DF2 was 50% off, and misses). The worst was four times too high, in a perfect layer that left its fragments no free site, and 3 more layers gave no value. The 10 chances that a precursor reacts at a collision were 4.2 decades off, too high in 8, which misses, and is no better than guessing one value for all (rev-vdW-DF2 was 4.0 decades off, too high in 8, and misses). About half of those references are our estimates from the dose that saturates a face, whereas the calculation is for its best site. The 12 chances that H₂ or CH₄ reacts at a collision with a metal were 1.6 decades off, too high in 12, which passes (rev-vdW-DF2 was 1.0 decades off, too high in 10, and passes). The 43 full layers' densities were 27% off, which misses. On metals the outcome was right for 42 of 43 molecules that react on heating, and 18 of 27 that leave whole, which misses. Another 5 of its slowest cases hadn't ended. No rate was checked for a precursor of Mo, Ru or Hf, on a native oxide, or for any precursor on a layer.", "In r²SCAN+rVV10, 39 bound states moved by 0.02 eV on average (1% of the binding), and by 0.2 eV at most. The tops of 34 fastest reactions moved by 0.11 eV (11% of the barrier): four were lower by 0.1 to 0.5 eV, and three were higher, the worst by 0.8 and 1.2 eV. Once a slower reaction's top fell by 0.5 eV, which made it the fastest. Both searches share their potentials and their rules for sites, so they can miss the same path.", "Outside the rates, energies are electronic ones, extrapolated to no smearing, with no zero-point, thermal or entropy terms and no spin–orbit coupling. They hold for this slab and coverage, and the slab's size wasn't varied for this case.", "The face is one ideal slab, without steps, defects or impurities other than any that its description names, and it carries one such molecule in each cell.", "These are calculated steps on ideal slabs, and no forecast of whether or where a film grows, even where the methods agree. A rule that we built on such steps called 22 of 50 published cases of selective deposition rightly (44%), where always saying “no selectivity” gets 25."], "binding": {"value": {"quantity": "adsorption energy, which is negative where it binds. With its sign turned it's the barrier to desorption, if none lies in the way of adsorption", "eV": {"r²SCAN+rVV10": -0.82, "optB88-vdW": -0.82, "rev-vdW-DF2": -0.68, "RPBE": 0.38}, "agreement": "The slab's 3 methods with dispersion agree on the sign, and span 0.14 eV, or 17% of r²SCAN+rVV10's value. RPBE, without dispersion, has the opposite sign to r²SCAN+rVV10."}, "relaxed_poses_above_the_lowest_in_r²SCAN+rVV10_eV": "0.00, 0.00, 0.02, 0.06, 0.06, 0.07. These are the relaxations' own energies, before any search for a lower magnetic state.", "held_by": "no bond or hydrogen bond, going by distances", "shortest_distances_Å": {"its N to the face's Ru": 3.54}, "states": {"the surface alone": {"bonded_neighbours_Å": {"Ru49": "H72 1.87, H68 1.87, H69 1.87, 9 Ru at 2.62 to 2.70", "Ru50": "H69 1.87, H70 1.87, H65 1.87, 9 Ru at 2.62 to 2.70"}, "bader_charges_e": {"Ru49": 0.21, "Ru50": 0.21}, "work_function_eV": 5.07, "d_band_centres_from_the_fermi_level_eV": {"Ru49": -1.93, "Ru50": -1.93}, "dipole_e_Å": 0.05}, "the free molecule": {"bonded_neighbours_Å": {"N81": "H88 1.01, H89 1.01, C82 1.39", "C87": "H94 1.08, C86 1.39, C82 1.40"}, "bader_charges_e": {"N81": -1.15, "C87": -0.02}, "homo_lumo_gap_eV": {"r²SCAN+rVV10": 4.29}}, "the bound molecule": {"bonded_neighbours_Å": {"Ru49": "H68 1.86, H69 1.87, H72 1.88, 9 Ru at 2.62 to 2.70", "Ru50": "H69 1.87, H65 1.87, H70 1.89, 9 Ru at 2.61 to 2.70", "N81": "H89 1.01, H88 1.01, C82 1.37", "C87": "H94 1.09, C86 1.39, C82 1.40"}, "bader_charges_e": {"Ru49": 0.22, "Ru50": 0.21, "N81": -1.18, "C87": -0.02, "sum over the atoms from the gas": 0.11}, "work_function_eV": 4.82, "dipole_e_Å": 0.19}}, "vibrations": {"method": "r²SCAN+rVV10, harmonic, with imaginary wavenumbers written as negative", "moving_atoms": "C6H7N", "zero_point_energy_less_the_reactants_eV": 0.02, "wavenumbers_per_cm": [3651, 3540, 3183, 3164, 3160, 3147, 3145, 1645, 1627, 1604, 1523, 1496, 1381, 1362, 1320, 1195, 1177, 1130, 1057, 1045, 1010, 988, 970, 883, 837, 828, 765, 709, 629, 538, 518, 491, 412, 399, 380, 239, 95, 93, 75, 40, 36, 32]}, "positions_Å": "Ru49 1.35 0.78 12.35; Ru50 0.00 3.12 12.34; N81 -0.01 2.89 15.87; C82 0.00 1.52 15.90; C83 -1.21 0.80 15.93; C84 -1.19 -0.59 16.00; C85 0.01 -1.29 16.03; C86 1.20 -0.58 16.00; C87 1.21 0.81 15.93; H88 0.83 3.35 15.56; H89 -0.85 3.34 15.56; H90 -2.15 1.34 15.90; H91 -2.14 -1.12 16.01; H92 0.01 -2.37 16.08; H93 2.15 -1.11 16.01; H94 2.15 1.35 15.90"}, "reactions": [{"sort": "scission of its N–H bond", "equation": "aniline → NHPh* + H*, by N–H scission", "reacting_bonds": {"where_the_path's_search_began": "over one Ru atom", "bonds_to_break": ["N81–H89"], "pairs_that_the_search_drew_together": ["H89–Ru50", "N81–Ru50"]}, "outcome": "One saddle was found on the path.", "values": [{"quantity": "barrier, from the bound molecule to the highest saddle", "eV": {"r²SCAN+rVV10": 2.02, "optB88-vdW": 2.04, "rev-vdW-DF2": 1.95, "RPBE": 2.1}, "agreement": "The slab's 3 methods with dispersion span 0.09 eV, or 4% of r²SCAN+rVV10's value."}, {"quantity": "energy of the highest saddle, from the reactants apart", "eV": {"r²SCAN+rVV10": 1.21, "optB88-vdW": 1.23, "rev-vdW-DF2": 1.27, "RPBE": 2.49}, "agreement": "The slab's 3 methods with dispersion agree on the sign, and span 0.06 eV, or 5% of r²SCAN+rVV10's value. RPBE, without dispersion, has the same sign as r²SCAN+rVV10."}, {"quantity": "reaction energy with all the products on the surface, from the reactants apart", "eV": {"r²SCAN+rVV10": 1.0, "optB88-vdW": 1.05, "rev-vdW-DF2": 1.12, "RPBE": 2.4}, "agreement": "The slab's 3 methods with dispersion agree on the sign, and span 0.12 eV, or 12% of r²SCAN+rVV10's value. RPBE, without dispersion, has the same sign as r²SCAN+rVV10."}], "states": [{"state": "the path's start", "is": "a minimum", "energy_eV": -0.8, "lengths_Å": {"N81–H89": 1.01, "H89–Ru50": 3.5, "N81–Ru50": 3.24}, "bonded_neighbours_Å": {"Ru50": "H65 1.88, H69 1.88, H70 1.90, 9 Ru at 2.62 to 2.70", "N81": "H88 1.01, H89 1.01, C82 1.38", "H89": "N81 1.01"}, "bader_charges_e": {"Ru50": 0.23, "N81": -1.2, "H89": 0.41, "sum over the atoms from the gas": 0.11}, "work_function_eV": 4.43, "dipole_e_Å": 0.4}, {"state": "the saddle", "is": "a saddle", "energy_eV": 1.21, "lengths_Å": {"N81–H89": 1.73, "H89–Ru50": 2.42, "N81–Ru50": 2.22}, "imaginary_wavenumber_per_cm": 586, "bonded_neighbours_Å": {"Ru50": "H65 1.85, H69 1.88, N81 2.22, 9 Ru at 2.66 to 2.75", "N81": "H88 1.02, C82 1.39, Ru50 2.22", "H89": "Ru51 1.71"}, "bader_charges_e": {"Ru50": 0.35, "N81": -1.08, "H89": 0.12, "sum over the atoms from the gas": -0.17}, "work_function_eV": 4.75, "dipole_e_Å": 0.23, "other_bonds_since_the_reactants": "Ru51–H89 formed, and Ru50–H70 parted"}, {"state": "the path's end", "is": "a minimum", "energy_eV": 1.0, "lengths_Å": {"N81–H89": 2.79, "H89–Ru50": 3.04, "N81–Ru50": 2.2}, "bonded_neighbours_Å": {"Ru50": "H65 1.84, H69 1.87, H70 1.90, N81 2.20, 9 Ru at 2.71 to 2.78", "N81": "H88 1.02, C82 1.38, Ru50 2.20", "H89": "Ru51 1.59"}, "bader_charges_e": {"Ru50": 0.4, "N81": -1.06, "H89": -0.04, "sum over the atoms from the gas": -0.29}, "work_function_eV": 4.78, "dipole_e_Å": 0.21, "other_bonds_since_the_reactants": "Ru51–H89 formed"}], "vibrations_at_its_top": {"method": "r²SCAN+rVV10, harmonic, with imaginary wavenumbers written as negative", "moving_atoms": "C6H8N", "zero_point_energy_less_the_reactants_eV": -0.19, "wavenumbers_per_cm": [3450, 3184, 3171, 3164, 3154, 3141, 1615, 1598, 1563, 1507, 1482, 1376, 1359, 1281, 1226, 1200, 1182, 1177, 1097, 1045, 1011, 996, 977, 910, 859, 835, 808, 775, 771, 708, 656, 628, 546, 538, 485, 416, 359, 341, 194, 136, 115, 83, 33, 29, -585]}, "positions_Å": {"the saddle": "Ru50 0.01 3.12 12.44; Ru51 -1.32 5.42 12.47; N81 -0.01 3.41 14.64; C82 -0.12 2.27 15.43; C83 -1.38 1.71 15.69; C84 -1.49 0.52 16.39; C85 -0.35 -0.13 16.87; C86 0.90 0.44 16.64; C87 1.02 1.62 15.93; H88 0.89 3.86 14.81; H89 -0.93 4.73 13.98; H90 -2.27 2.22 15.34; H91 -2.47 0.10 16.58; H92 -0.44 -1.06 17.41; H93 1.79 -0.05 17.01; H94 2.00 2.05 15.74", "the path's end": "Ru50 0.01 3.09 12.55; Ru51 -1.36 5.46 12.45; N81 0.11 3.09 14.74; C82 0.05 1.87 15.38; C83 -1.19 1.24 15.58; C84 -1.27 -0.02 16.15; C85 -0.12 -0.70 16.52; C86 1.12 -0.08 16.37; C87 1.21 1.19 15.81; H88 1.02 3.51 14.92; H89 -1.33 5.38 14.04; H90 -2.10 1.78 15.32; H91 -2.24 -0.48 16.29; H92 -0.18 -1.69 16.95; H93 2.03 -0.59 16.67; H94 2.18 1.66 15.67"}}, {"sort": "scission of one of its C–H bonds", "equation": "aniline → C₆H₆N* + H*, by C–H scission", "reacting_bonds": {"where_the_path's_search_began": "at a C bonded to two C and one H, with the molecule's H brought to a RuH₃ bonded to nine Ru, and its C to a RuH₃ bonded to nine Ru", "bonds_to_break": ["C86–H93"], "pairs_that_the_search_drew_together": ["H93–Ru52", "C86–Ru49"]}, "outcome": "One saddle was found on the path. The product has a lower form, which a learned potential found and DFT relaxed, and the way to it wasn't calculated. The reaction energy is that form's.", "values": [{"quantity": "barrier, from the bound molecule to the highest saddle", "eV": {"r²SCAN+rVV10": 2.24, "optB88-vdW": 2.33, "rev-vdW-DF2": 2.17, "RPBE": 2.09}, "agreement": "The slab's 3 methods with dispersion span 0.16 eV, or 7% of r²SCAN+rVV10's value."}, {"quantity": "energy of the highest saddle, from the reactants apart", "eV": {"r²SCAN+rVV10": 1.42, "optB88-vdW": 1.51, "rev-vdW-DF2": 1.49, "RPBE": 2.48}, "agreement": "The slab's 3 methods with dispersion agree on the sign, and span 0.09 eV, or 6% of r²SCAN+rVV10's value. RPBE, without dispersion, has the same sign as r²SCAN+rVV10."}, {"quantity": "reaction energy with all the products on the surface, from the reactants apart", "eV": {"r²SCAN+rVV10": 1.18, "optB88-vdW": 1.28, "rev-vdW-DF2": 1.28, "RPBE": 2.27}, "agreement": "The slab's 3 methods with dispersion agree on the sign, and span 0.10 eV, or 8% of r²SCAN+rVV10's value. RPBE, without dispersion, has the same sign as r²SCAN+rVV10."}], "states": [{"state": "the saddle", "is": "a saddle", "energy_eV": 1.42, "lengths_Å": {"C86–H93": 1.72, "H93–Ru52": 1.87, "C86–Ru49": 2.21}, "imaginary_wavenumber_per_cm": 368, "bonded_neighbours_Å": {"Ru49": "H93 1.70, H68 1.80, H69 1.81, C86 2.21, 9 Ru at 2.69 to 2.83", "Ru52": "H72 1.71, H71 1.84, H67 1.85, H93 1.87, 9 Ru at 2.67 to 2.72", "C86": "C87 1.39, C85 1.40, Ru49 2.21", "H93": "Ru49 1.70, Ru52 1.87"}, "bader_charges_e": {"Ru49": 0.3, "Ru52": 0.19, "C86": -0.19, "H93": -0.02, "sum over the atoms from the gas": -0.15}, "work_function_eV": 4.34, "dipole_e_Å": 0.45, "other_bonds_since_the_reactants": "Ru49–H72 parted"}, {"state": "the settled product", "bonded_neighbours_Å": {"Ru49": "H68 1.79, H69 1.79, H93 1.79, C86 2.17, 9 Ru at 2.70 to 2.85", "Ru52": "H72 1.59, H93 1.76, H71 1.80, H67 1.81, 9 Ru at 2.70 to 2.76", "C86": "C87 1.39, C85 1.40, Ru49 2.17", "H93": "Ru52 1.76, Ru49 1.79, Ru53 1.86"}, "bader_charges_e": {"Ru49": 0.34, "Ru52": 0.22, "C86": -0.18, "H93": -0.17}, "work_function_eV": 4.43, "dipole_e_Å": 0.4}]}], "rates": {"about": "Rates are by transition-state theory, from each named method's energies on r²SCAN+rVV10's structures, with a value for each temperature. The spread is the range of the methods' logarithms. rev-vdW-DF2 and optB88-vdW are close kin, so their agreement shows little. Gases are ideal, with their translation, rigid rotation, symmetry number and spin. Calculated vibrations are r²SCAN+rVV10's harmonic ones, of the whole molecule and of the surface's light atoms that it engages. A small imaginary one counts as real, and any under 50 cm⁻¹ is raised to that. Estimated vibrations come from a rule of ours, which turns a gas's rigid motions into soft vibrations and is fitted to calculated ones, so their prefactors are only typical ones. On 919 calculated states, most of them outside that fit, it misses the free energy's thermal part by 12% on average (about 13-fold in a rate at 280 °C), and by far more with bulky ligands, so it's shifted to match a like calculated state where there is one. Every site is taken to cover 0.2 nm², to match the calculated one, to ignore its neighbours and to trap each molecule that strikes it while it's empty. Desorption follows from that by detailed balance. “At once” marks a constant over kT/h, about 10¹³ s⁻¹, where this theory fails and no spread is given. A reaction's rate is how fast an unreacted site is converted for good, if that were its only reaction. A product can fall back until its by-product leaves, or until a further step uses it up, which is assumed to take a second. Only the time that a site spends unreacted is counted, so a rate can exceed that step's. An H atom that splits off an arriving molecule on a metal is assumed not to return. The rate includes the wait for a molecule, so it can't exceed the collisions, and methods that all reach that limit may still differ on the barrier. Tunnelling, other conformers and a weakly bound molecule's free gliding are left out, so the spread isn't the whole error. These are single steps on an ideal face, and not rates of growth.", "celsius": [150, 250, 350, 450], "gas_pressure_Pa": 10, "log10_collisions_with_a_site_per_second": [4.4, 4.4, 4.3, 4.3], "the_whole_molecule": {"vibrations": "calculated", "entropy_of_adsorption_J_per_mol_K_at_250_C_and_1_bar": -163, "desorption": {"log10_prefactor_per_second_at_250_C": 16.7, "arrhenius_activation_energy_eV_at_250_C": {"r²SCAN+rVV10": 0.71, "rev-vdW-DF2": 0.57, "optB88-vdW": 0.71}, "log10_rate_constant_per_second": {"r²SCAN+rVV10": [8.2, 9.8, 10.9, 11.7], "rev-vdW-DF2": [9.8, 11.1, 12.0, 12.6], "optB88-vdW": [8.2, 9.8, 10.9, 11.7], "spread": [1.6, 1.3, 1.1, 0.9]}}, "log10_share_of_sites_taken_if_it_did_not_react": {"r²SCAN+rVV10": [-3.7, -5.4, -6.6, -7.3], "rev-vdW-DF2": [-5.4, -6.7, -7.7, -8.3], "optB88-vdW": [-3.7, -5.4, -6.6, -7.3], "spread": [1.7, 1.3, 1.1, 1.0]}}, "reactions": [{"equation": "aniline → NHPh* + H*, by N–H scission", "note": "By r²SCAN+rVV10 at 150 °C its H could return within a second, so its rate holds only if that H is carried off.", "vibrations": "calculated", "over_its_transition_state_from_the_bound_molecule": {"log10_prefactor_per_second_at_250_C": 12.3, "arrhenius_activation_energy_eV_at_250_C": {"r²SCAN+rVV10": 1.84, "rev-vdW-DF2": 1.77, "optB88-vdW": 1.86}, "log10_rate_constant_per_second": {"r²SCAN+rVV10": [-9.6, -5.4, -2.6, -0.5], "rev-vdW-DF2": [-8.7, -4.7, -2.0, 0.0], "optB88-vdW": [-9.9, -5.6, -2.7, -0.7], "spread": [1.2, 0.9, 0.7, 0.7]}}, "log10_reverse_rate_constant_per_second": {"r²SCAN+rVV10": [11.8, 12.1, 12.3, 12.5], "rev-vdW-DF2": [12.4, 12.6, 12.7, 12.8], "optB88-vdW": [12.1, 12.3, 12.5, 12.7], "spread": [0.6, 0.5, 0.4, 0.3]}, "log10_chance_that_a_colliding_molecule_reacts_before_it_leaves": {"r²SCAN+rVV10": [-17.8, -15.3, -13.5, -12.2], "rev-vdW-DF2": [-18.6, -16.0, -14.1, -12.8], "optB88-vdW": [-18.1, -15.5, -13.7, -12.4], "spread": [0.8, 0.7, 0.6, 0.6]}, "log10_rate_per_site_per_second_if_it_were_the_only_reaction": {"r²SCAN+rVV10": [-13.4, -10.9, -9.2, -7.9], "rev-vdW-DF2": [-14.2, -11.6, -9.8, -8.5], "optB88-vdW": [-13.7, -11.1, -9.4, -8.1], "spread": [0.8, 0.7, 0.6, 0.6]}}, {"equation": "aniline → C₆H₆N* + H*, by C–H scission", "note": "By r²SCAN+rVV10 at 150 °C its H could return within a second, so its rate holds only if that H is carried off.", "vibrations": "calculated and estimated", "over_its_transition_state_from_the_bound_molecule": {"log10_prefactor_per_second_at_250_C": 12.6, "log10_rate_constant_per_second": {"r²SCAN+rVV10": [-12.2, -7.4, -4.2, -1.9], "rev-vdW-DF2": [-11.3, -6.8, -3.6, -1.4], "optB88-vdW": [-13.3, -8.3, -5.0, -2.5], "spread": [2.0, 1.5, 1.4, 1.1]}}, "log10_rate_per_site_per_second_if_it_were_the_only_reaction": {"r²SCAN+rVV10": [-15.9, -12.9, -10.8, -9.3], "rev-vdW-DF2": [-16.7, -13.5, -11.4, -9.8], "optB88-vdW": [-17.0, -13.8, -11.6, -9.9], "spread": [1.1, 0.9, 0.8, 0.6]}}]}, "run_times": ["placing of the adsorbate's starts, by geometry alone: 4 s on 4 vCPUs (AMD EPYC).", "relaxations with a learned potential, and not DFT, 2 runs (94 atoms): 2 to 30 s each on one shared H100.", "anneals by molecular dynamics, and relaxations with a learned potential, and not DFT, 3 runs (94 atoms): 57 to 84 s each on one shared H100.", "search for poses with the learned potential PET-MAD-S 1.6.0 and D3 (94 atoms): 1,244 s on 16 vCPUs (AMD EPYC).", "r²SCAN+rVV10 relaxation, with the learned potential PET-MAD choosing the steps, 11 runs (80 to 94 atoms): 93 to 535 s each on 16 vCPUs (AMD EPYC, Intel Xeon).", "r²SCAN+rVV10 single point, with a search for lower electronic states, 12 runs (80 to 94 atoms): 531 to 1,674 s each on 16 vCPUs (AMD EPYC, Intel Xeon).", "r²SCAN+rVV10 relaxation of a molecule in the DFT code, with the learned potential PET-MAD choosing the steps (14 atoms): 25 s on 8 vCPUs (AMD EPYC).", "r²SCAN+rVV10 single point of a molecule in the DFT code, with a search for lower electronic states (14 atoms): 47 s on 8 vCPUs (AMD EPYC).", "search for the step's paths with the learned potential PET-MAD and D3(BJ), 2 runs (94 atoms): 2,347 to 2,652 s each on 16 vCPUs (Intel Xeon).", "r²SCAN+rVV10 search for saddles and their ends in the DFT code, with the learned potential PET-MAD choosing the steps, 2 runs (94 atoms): 1,156 to 2,497 s each on 32 vCPUs (AMD EPYC).", "rev-vdW-DF2 single point of a molecule in the DFT code, with a search for lower electronic states (14 atoms): 17 s on 8 vCPUs (AMD EPYC).", "optB88-vdW single point of a molecule in the DFT code, with a search for lower electronic states (14 atoms): 16 s on 8 vCPUs (AMD EPYC).", "RPBE single point of a molecule in the DFT code, with a search for lower electronic states (14 atoms): 9 s on 8 vCPUs (AMD EPYC).", "rev-vdW-DF2 single point, with a search for lower electronic states, 3 runs (80 to 94 atoms): 635 to 789 s each on 16 vCPUs (Intel Xeon).", "optB88-vdW single point, with a search for lower electronic states, 3 runs (80 to 94 atoms): 246 to 451 s each on 16 vCPUs (AMD EPYC, Intel Xeon).", "RPBE single point, with a search for lower electronic states, 3 runs (80 to 94 atoms): 262 to 337 s each on 16 vCPUs (AMD EPYC).", "rev-vdW-DF2 single points on 3 structures in the DFT code, with a search for lower electronic states, 2 runs (94 atoms): 1,959 to 3,648 s each on 16 vCPUs (Intel Xeon).", "optB88-vdW single points on 3 structures in the DFT code, with a search for lower electronic states, 2 runs (94 atoms): 1,053 to 2,940 s each on 16 vCPUs (AMD EPYC, Intel Xeon).", "RPBE single points on 3 structures in the DFT code, with a search for lower electronic states, 2 runs (94 atoms): 1,000 to 1,020 s each on 16 vCPUs (AMD EPYC).", "r²SCAN+rVV10 force constants by finite differences in the DFT code, 10 runs (80 to 94 atoms): 238 to 5,807 s each on 16 vCPUs (AMD EPYC, Intel Xeon).", "r²SCAN+rVV10 force constants by finite differences in the DFT code (14 atoms): 442 s on 8 vCPUs (AMD EPYC)."]}